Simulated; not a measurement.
{"formula": "Sr2ZnNi2(PO4)4", "space_group": "P1", "property": "orbital make-up of the electronic states", "method": {"name": "r²SCAN+U (U = 2.4 eV on Ni), with Löwdin's projections of the states", "program": "our DFT code", "known_error": "In our tests on eleven compounds of Cr to Ni, VASP's U, which acts on other orbitals than our DFT code's, gave the d states 1 to 9 points more of the valence edge, in one made the lowest empty state another band's, and moved the d states' centre up by up to 0.4 eV and the anion's p down by up to 0.6 in the five where those were compared, while another choice of orbitals often changes a share by 10 to 60% of itself."}, "notes": ["Our DFT code projects the states on free atoms' orbitals, made orthogonal by Löwdin's method, and our own script averages over energy, so counts and shares are approximate.", "A shell's centre is the mean energy of the middle 80% of its filled states, over all its element's atoms, and its marks are the means around their 10% and 90% points. Its count includes its share of the bonds, so a formally empty shell has one too.", "What a shell has below the lowest energy that is counted, as in the 2s bands of N, O and F, is left out, so its count can be short.", "In our tests against measurement (in arXiv:1505.05245 and arXiv:2007.11150), r²SCAN put the d states of Zn and Cd 1.6 to 3.2 eV too high.", "Energies are from the valence-band top, and states are counted down to −12 eV, or −17 for Zn 3d. A shell may have gaps between its marks, so its centre is a mean and needn't be a level. Weight in a distant band can pull a mark far out, and the centre too.", "The U lowers the filled states of the shell that it acts on and raises the empty ones, so these figures depend on its size.", "The shares of the highest filled and the lowest empty state are means over any states that are degenerate with them. Those within 0.3 eV can differ, since a flatter band nearby can outweigh that state.", "The rest of the states lies in shells that aren't named, such as most elements' outer s, or in no orbital, as between the atoms. Most metals' empty p shells aren't projected on, so their neighbours' counts and shares take in part of that weight.", "The empty d shell of Sr is projected on for the shares, and not for the counts.", "The d shell of Sr is wide enough to take in part of the neighbours' states, so its weight in the filled states can be too high.", "The remaining notes are on the crystal's structure and ground state.", "In our tests on oxides, the gap in r²SCAN with a U missed measured ones by 0.5 eV on average, and was about as often too wide as too narrow.", "r²SCAN+U can choose the wrong magnetic order, or give one to a crystal that really has none."], "caution": "The crystal's structure or ground state is in some doubt; see the notes after the results.", "structure": {"cell": {"a": 5.432, "b": 6.932, "c": 9.017, "alpha": 110.42, "beta": 101.4, "gamma": 99.3}, "sites": [["Sr", "1a", 0, 0, 0], ["Sr", "1a", 0.5218, 0.4134, 0.8957], ["Zn", "1a", 0.7513, 0.6895, 0.5511], ["Ni", "1a", 0.1102, 0.3541, 0.3917], ["Ni", "1a", 0.4034, 0.0619, 0.5004], ["P", "1a", 0.1761, 0.6293, 0.1868], ["P", "1a", 0.3444, 0.7808, 0.7078], ["P", "1a", 0.6059, 0.2302, 0.2466], ["P", "1a", 0.9134, 0.1874, 0.6429], ["O", "1a", 0.0343, 0.2138, 0.8176], ["O", "1a", 0.0662, 0.7315, 0.7227], ["O", "1a", 0.1125, 0.4066, 0.1944], ["O", "1a", 0.1437, 0.2605, 0.5744], ["O", "1a", 0.1705, 0.7919, 0.3567], ["O", "1a", 0.3673, 0.6122, 0.5391], ["O", "1a", 0.3787, 0.1557, 0.3101], ["O", "1a", 0.4285, 0.6672, 0.1446], ["O", "1a", 0.4163, 0.0004, 0.7032], ["O", "1a", 0.5009, 0.195, 0.069], ["O", "1a", 0.5424, 0.7583, 0.8413], ["O", "1a", 0.7113, 0.3183, 0.6373], ["O", "1a", 0.7627, 0.957, 0.5241], ["O", "1a", 0.765, 0.4581, 0.365], ["O", "1a", 0.8298, 0.1129, 0.2611], ["O", "1a", 0.9599, 0.6588, 0.0655]], "relaxed_in": "r²SCAN+U (U = 2.4 eV on Ni)", "starting_structure": "a calculated one from the Materials Project"}, "values": {"filled_shells": {"Zn 3d": {"electrons_per_atom": 9.9, "centre_eV": -4.43, "lower_mark_eV": -6.0, "upper_mark_eV": -2.5}, "Ni 3d": {"electrons_per_atom": 8.1, "centre_eV": -3.15, "lower_mark_eV": -5.8, "upper_mark_eV": -1.1}, "P 3p": {"electrons_per_atom": 1.0, "centre_eV": -5.14, "lower_mark_eV": -6.7, "upper_mark_eV": -2.5}, "O 2p": {"electrons_per_atom": 5.0, "centre_eV": -3.03, "lower_mark_eV": -6.6, "upper_mark_eV": -0.6}}, "shares_within_0.3_eV_of_the_valence_band_top_percent": {"O 2p": 85, "Ni 3d": 11, "Zn 3d": 1, "Sr 4d": 1, "the rest": 2}, "shares_within_0.3_eV_of_the_conduction_band_bottom_percent": {"O 2p": 76, "Ni 3d": 20, "Sr 4d": 1, "the rest": 2}, "shares_of_the_highest_filled_state_percent": {"O 2p": 79, "Ni 3d": 18, "the rest": 2}, "shares_of_the_lowest_empty_state_percent": {"O 2p": 72, "Ni 3d": 23, "Sr 4d": 1, "P 3p": 1, "the rest": 3}, "other_spins_edge_below_the_valence_band_top_eV": 0.12, "other_spins_edge_above_the_conduction_band_bottom_eV": 2.27, "top_and_bottom_have_opposite_spins": true}, "ground_state": {"method": "r²SCAN+U", "program": "our DFT code", "energy_above_hull_meV_per_atom": 92, "magnetic_order": "ferrimagnetic", "kind_of_order_is_decided_in_this_method": false}, "notes_on_the_results": {"notes": ["The remaining notes are on the crystal's structure and ground state.", "Started from a learned potential's guess instead, DFT relaxes the crystal into another form, with space group P1 and 12.15 Å³ per atom, which is 6 meV per atom lower, and which the energy above the hull doesn't count.", "The magnetic order is undecided, since the lowest states are too close to rank with confidence.", "The electrons with a U may settle in several states, and this is the lowest that a search found in this cell."]}, "run_times": {"this_property": ["Our DFT code, r²SCAN+U single point with density of states, 2 runs (25 atoms, 120 k-points, 693-point k-mesh for the density of states, spin-polarised): 9.5 to 11 min each on 16 vCPUs (AMD EPYC).", "Of these, the runs added for the analysis of the shells (methods run: r²SCAN+U) used 2.8 vCPU-hours.", "Of these, the runs added for the analysis of the band edges (methods run: r²SCAN+U) used 2.5 vCPU-hours.", "A calculation may also rest on runs that weren't added for it."]}}